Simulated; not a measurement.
{"conductor": "CoSi2 (fluorite)", "boundary": "Σ43 (335)[1-10] symmetric tilt boundary", "disorientation_deg": 60.8, "series": ["The resistance of grain boundaries in CoSi2 (fluorite): symmetric tilt about [1-10]", "The resistance of the Σ43 (335)[1-10] symmetric tilt boundary in cubic conductors"], "method": "Landauer transmission at zero bias between two semi-infinite perfect crystals, from plane-wave PAW DFT in our DFT code, in r²SCAN, PBEsol and LAK (the meta-GGA of Lebeda, Aschebrock and Kümmel), all on one structure. The junction's potential comes from a slab of 402 atoms, with about 15 Å or more of each crystal, k-points that span 38 Å or more, a Gaussian smearing of 0.1 eV and no search for lower electronic states. The program then solved that slab again with Fermi–Dirac occupations at 300 K, on k-points that it chose for an error of 1% in the resistance (96 inequivalent ones in r²SCAN, where the table of runs counts the first run's). Each crystal's potential comes from a bulk run of its own. The plane waves fade out smoothly around 510 eV in r²SCAN, 390 eV in PBEsol and 570 eV in LAK. The conductance per area, G, is averaged over the electrons' energies at 300 K, with the atoms at rest, and is summed over 214 inequivalent k-points in r²SCAN, which the program refined. With G₁ and G₂ the perfect crystals' ballistic conductances, the specific resistance is 1/G − (1/G₁ + 1/G₂)/2, a formula that takes the arriving electrons' directions to be randomised. 1 fΩ m² is 10⁻¹⁵ Ω m².", "structure_found_by": "The clean boundary is flat, ordered and at 0 K. 2,428 trials on interatomic potentials, ranked by the learned potential PET-MAD, proposed its forms, at the crystal's own composition. r²SCAN relaxed the best in a periodic bicrystal, whose boundaries are about 12 Å apart, and this is the lowest that ended soundly, or the simplest that ties with it. It was then set between two perfect crystals at r²SCAN's lattice, which were held at the offset of that bicrystal's grains, and r²SCAN relaxed the 24 Å between them again, in a slab with about 7 Å or more of each.", "tests": "On 15 ordered grain boundaries in 11 conductors, 25 Å of each crystal in the slab changed the resistance by at most 0.5%. Relaxing a region about 10 Å thicker around each of those boundaries changed its resistance by at most 2%. As a second code, SIESTA with TBtrans repeated 200 of our smaller ordered boundaries in PBEsol, on the same structures and by the same formula. Of those, 95 had a guest, and 183 were drawn at random. It gave no result on 2 more. Our DFT code's whole resistance differed from SIESTA's by a median 1.3%, and by at most 20%.", "lab_check": "We found no usable measurement of the resistance of a boundary or fault in such a compound. On elemental metals' clean boundaries this method missed its lab check, as in earlier studies, since real polycrystals resisted up to several times as much.", "results": {"r²SCAN": {"specific_resistance_fOhm_m2": 3.04, "conductance_per_fOhm_m2": 0.2345, "perfect_crystal's_ballistic_conductance_per_fOhm_m2": 0.817, "percent_of_channels_reflected": 71.3, "program's_estimate_of_the_k_sum's_error_in_the_conductance_percent": 0.6}, "PBEsol": {"specific_resistance_fOhm_m2": 2.89, "conductance_per_fOhm_m2": 0.2433, "perfect_crystal's_ballistic_conductance_per_fOhm_m2": 0.823, "percent_of_channels_reflected": 70.4, "program's_estimate_of_the_k_sum's_error_in_the_conductance_percent": 0.6}, "LAK": {"specific_resistance_fOhm_m2": 3.19, "conductance_per_fOhm_m2": 0.2259, "perfect_crystal's_ballistic_conductance_per_fOhm_m2": 0.81, "percent_of_channels_reflected": 72.1, "program's_estimate_of_the_k_sum's_error_in_the_conductance_percent": 0.5}}, "range_across_methods_as_percent_of_their_mean": 9.8, "resistivity_that_one_such_boundary_across_a_line_every_10_nm_would_add_uOhm_cm": {"r²SCAN": 30.4, "PBEsol": 28.9, "LAK": 31.9}, "copper_calculated_likewise": {"boundary": "Σ5 (210)[001] symmetric tilt boundary", "specific_resistance_fOhm_m2": {"r²SCAN": 0.142, "PBEsol": 0.14, "LAK": 0.146}, "this_boundary's_over_that": {"r²SCAN": 21, "PBEsol": 21, "LAK": 22}}, "the_boundary": {"about": "In r²SCAN, for the clean boundary in the periodic bicrystal. A bond joins unlike atoms within 2.88 Å. An atom is disturbed if its neighbours lie, as a root mean square, over a tenth of the shortest bond from their places in either grain. The grains are distorted even in their middles, so the bicrystal's two boundaries interact. ", "lattice_constants_A": [5.316, 5.316, 5.316], "energy_J_m2": 1.185, "excess_volume_A3_per_A2": 0.1, "repeat's_area_A2": 92.6, "the_boundary's_plane_is": "no mirror or glide plane", "disturbed_atoms_per_nm2": 55.1, "net_bonds_missing_per_nm2": 5.4, "shortest_distances_A": {"bicrystal": {"Co–Co": 2.55, "Co–Si": 2.2, "Si–Si": 2.33}, "bulk": {"Co–Co": 3.76, "Co–Si": 2.3, "Si–Si": 2.66}}}, "its_electrons": {"method": "r²SCAN", "percent_reflected_at_0.15_eV_below_the_Fermi_level_at_it_and_0.15_eV_above": [70, 71, 71], "least_and_most_Bader_charge_e": {"between_the_crystals": {"Si": [0.1, 0.66], "Co": [-1.34, -0.49]}, "in_the_lower_crystal": {"Si": 0.57, "Co": -1.16}}}, "structure": {"repeat_in_the_plane_A": [[7.5173, 0.0, 0.0], [-1.8793, 12.3236, 0.0]], "lower_crystal": {"fills_the_heights_below_A": -0.022, "vectors_A": [[-3.7587, 0.0, 0.0], [-1.8793, -12.3236, 0.0], [-1.8793, -3.1525, 0.8106]], "atoms_A": [["Co", 0.984, 0.792, 3.93], ["Si", 0.984, 1.365, 6.159], ["Si", 0.984, 2.511, 10.618]]}, "atoms_between_A": [["Si", 0.983, 6.523, 0.071], ["Si", 4.742, 6.523, 0.076], ["Si", 0.983, 11.1, 0.488], ["Si", 4.742, 11.101, 0.488], ["Co", 2.862, 1.07, 0.684], ["Co", 6.621, 1.071, 0.682], ["Si", 6.621, 3.362, 0.877], ["Si", 2.862, 3.363, 0.879], ["Si", -0.898, 7.954, 1.299], ["Si", 2.864, 7.954, 1.298], ["Co", -0.897, 10.243, 1.506], ["Co", 2.863, 10.24, 1.505], ["Si", 4.742, 0.209, 1.686], ["Si", 0.981, 0.212, 1.69], ["Si", 4.741, 4.804, 2.103], ["Si", 0.984, 4.804, 2.103], ["Co", 4.74, 7.093, 2.311], ["Co", 0.984, 7.093, 2.301], ["Si", 0.982, 9.385, 2.521], ["Si", 4.742, 9.386, 2.526], ["Si", 2.863, 1.648, 2.911], ["Si", 6.621, 1.648, 2.91], ["Co", 2.861, 3.941, 3.102], ["Co", 6.622, 3.941, 3.099], ["Si", -0.895, 6.237, 3.319], ["Si", 2.859, 6.236, 3.322], ["Si", -0.898, 10.815, 3.74], ["Si", 2.863, 10.807, 3.737], ["Co", 0.981, 0.79, 3.917], ["Co", 4.742, 0.775, 3.91], ["Si", 4.741, 3.07, 4.101], ["Si", 0.982, 3.084, 4.128], ["Si", 4.735, 7.665, 4.542], ["Si", 0.98, 7.671, 4.525], ["Co", 4.74, 9.954, 4.768], ["Co", 0.982, 9.954, 4.759], ["Si", 0.98, 12.246, 4.93], ["Si", 4.742, 12.248, 4.939], ["Si", 2.859, 4.516, 5.325], ["Si", 6.629, 4.519, 5.32], ["Co", 2.837, 6.808, 5.559], ["Co", -0.883, 6.813, 5.545], ["Si", -0.897, 9.106, 5.786], ["Si", 2.858, 9.108, 5.788], ["Si", 4.742, 1.338, 6.139], ["Si", 0.984, 1.358, 6.144], ["Co", 4.748, 3.638, 6.317], ["Co", 0.981, 3.672, 6.363], ["Si", 4.744, 5.932, 6.498], ["Si", 0.969, 5.967, 6.609], ["Si", 0.984, 10.51, 6.99], ["Si", 4.74, 10.52, 6.994], ["Co", 2.859, 0.476, 7.158], ["Co", 6.625, 0.496, 7.171], ["Si", 2.866, 2.771, 7.302], ["Si", 6.621, 2.79, 7.337], ["Si", 2.814, 7.394, 7.762], ["Si", -0.895, 7.381, 7.762], ["Co", -0.892, 9.664, 8.058], ["Co", 2.857, 9.666, 8.063], ["Si", 2.865, 11.953, 8.192], ["Si", -0.898, 11.952, 8.199], ["Si", 4.737, 4.217, 8.505], ["Si", 0.97, 4.246, 8.562], ["Co", 4.693, 6.528, 8.697], ["Co", 0.964, 6.586, 8.945], ["Si", 4.741, 8.824, 9.026], ["Si", 0.983, 8.854, 9.097], ["Si", 2.867, 0.981, 9.348], ["Si", 6.623, 1.019, 9.357], ["Co", 2.865, 3.298, 9.538], ["Co", 6.603, 3.371, 9.598], ["Si", 2.887, 5.568, 9.684], ["Si", 6.549, 5.669, 9.702], ["Si", -0.868, 10.146, 10.283], ["Si", 2.899, 10.13, 10.306], ["Si", 4.75, 2.41, 10.404], ["Si", 0.988, 2.448, 10.417], ["Co", 4.756, 0.15, 10.478], ["Co", 0.972, 0.182, 10.485], ["Si", 4.594, 7.132, 10.856], ["Si", 1.611, 7.198, 11.088], ["Si", 0.976, 11.586, 11.31], ["Si", 4.743, 11.553, 11.327], ["Co", 4.856, 9.278, 11.461], ["Co", 1.019, 9.335, 11.487], ["Co", -0.62, 7.16, 11.507], ["Si", 2.92, 3.364, 11.759], ["Si", 6.687, 3.409, 11.824], ["Co", 3.134, 5.679, 11.952], ["Si", 5.413, 5.606, 12.418], ["Si", 0.747, 5.574, 12.564], ["Si", 4.697, 1.279, 12.628], ["Co", -0.907, 11.121, 12.648], ["Si", 0.931, 1.236, 12.641], ["Co", 2.833, 11.15, 12.651], ["Si", 2.867, 8.893, 12.99], ["Si", -0.923, 8.852, 13.063], ["Co", 2.799, 2.105, 13.676], ["Co", 6.577, 2.06, 13.707], ["Si", 0.934, 12.121, 13.874], ["Si", 4.691, 12.093, 13.877], ["Si", 2.753, 4.391, 13.859], ["Si", 6.568, 4.264, 14.008], ["Si", 4.63, 7.554, 14.416], ["Si", 0.84, 7.449, 14.511], ["Co", 4.668, 5.334, 14.554], ["Co", 0.881, 5.222, 14.766], ["Si", 4.652, 2.901, 14.804], ["Si", 0.949, 2.859, 14.849], ["Si", 2.792, 10.673, 14.985], ["Si", -0.961, 10.687, 15.001], ["Co", 2.726, 8.379, 15.238], ["Co", -1.014, 8.408, 15.299], ["Si", 2.794, 6.11, 15.706], ["Si", 6.518, 6.136, 15.735], ["Si", 2.794, 1.484, 15.965], ["Si", 6.553, 1.476, 15.976], ["Co", 0.919, 11.518, 16.053], ["Co", 4.665, 11.506, 16.062], ["Si", 0.885, 9.252, 16.376], ["Si", 4.621, 9.24, 16.373], ["Si", 4.659, 4.654, 16.837], ["Si", 0.905, 4.619, 16.943], ["Co", 4.67, 2.354, 16.987], ["Co", 0.916, 2.32, 17.027], ["Si", 4.672, 0.04, 17.144], ["Si", 0.909, 0.018, 17.142], ["Si", 2.767, 7.831, 17.576], ["Si", -0.994, 7.836, 17.601], ["Co", 6.523, 5.519, 17.883], ["Co", 2.798, 5.522, 17.873], ["Si", 6.542, 3.206, 18.035], ["Si", 2.796, 3.21, 18.037], ["Si", 0.904, 10.97, 18.34], ["Si", 4.658, 10.968, 18.343], ["Co", 4.639, 8.676, 18.596], ["Co", 0.894, 8.677, 18.592], ["Si", 0.902, 6.386, 18.86], ["Si", 4.655, 6.391, 18.875], ["Si", 0.902, 1.771, 19.251], ["Si", 4.662, 1.781, 19.223], ["Co", -0.976, 11.8, 19.387], ["Co", 2.78, 11.812, 19.381], ["Si", 2.769, 9.53, 19.623], ["Si", -0.989, 9.522, 19.62], ["Si", 2.78, 4.933, 20.08], ["Si", 6.534, 4.93, 20.087], ["Co", 2.783, 2.634, 20.257], ["Co", 6.539, 2.633, 20.258], ["Si", 6.539, 0.336, 20.417], ["Si", 2.781, 0.338, 20.419], ["Si", 4.651, 8.099, 20.837], ["Si", 0.895, 8.098, 20.835], ["Co", 4.657, 5.802, 21.09], ["Co", 0.899, 5.801, 21.079], ["Si", 0.902, 3.503, 21.261], ["Si", 4.66, 3.503, 21.262], ["Si", -0.982, 11.244, 21.633], ["Si", 2.776, 11.247, 21.631], ["Co", -0.985, 8.954, 21.853], ["Co", 2.773, 8.956, 21.856], ["Si", 2.776, 6.67, 22.071], ["Si", -0.979, 6.668, 22.071], ["Si", 2.776, 2.066, 22.48], ["Si", 6.534, 2.066, 22.48], ["Co", 0.897, 12.1, 22.657], ["Co", 4.656, 12.099, 22.656], ["Si", 4.654, 9.812, 22.867], ["Si", 0.894, 9.812, 22.867], ["Si", 4.654, 5.22, 23.303], ["Si", 0.896, 5.222, 23.298], ["Co", 4.655, 2.927, 23.488], ["Co", 0.896, 2.928, 23.487], ["Si", 0.897, 0.635, 23.678], ["Si", 4.656, 0.634, 23.677], ["Si", -0.984, 8.38, 24.09], ["Si", 2.774, 8.38, 24.091], ["Co", 6.535, 6.086, 24.296], ["Co", 2.774, 6.086, 24.295]], "upper_crystal": {"fills_the_heights_above_A": 24.391, "vectors_A": [[3.7587, 0.0, 0.0], [1.8793, 12.3236, 0.0], [1.8793, 3.1525, 0.8106]], "atoms_A": [["Co", 4.654, 11.532, 16.184], ["Si", 4.654, 10.959, 18.413], ["Si", 4.654, 9.812, 22.871]]}}, "run_times": ["r²SCAN relaxation between two leads, in our DFT code (284 atoms): 36 s on one H200.", "r²SCAN transmission in our DFT code (402 atoms): 3,755 s on one H200.", "PBEsol transmission in our DFT code (402 atoms): 4,143 s on one H200.", "LAK transmission in our DFT code (402 atoms): 5,316 s on one H200."]}